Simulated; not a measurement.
{"formula": "Co2MnGa", "space_group": "Fm-3m", "property": "shifts of the vibrations at Γ with pressure", "method": {"name": "harmonic modes at Γ, from force constants by displacements in r²SCAN, in cells with 2% less and more volume, with the shape and atoms relaxed, in the same magnetic order", "program": "The DFT code, with our own scripts for the modes and their slopes", "known_error": "In our only test on a metal, Sb, the slope was nearly twice the measured one, while in 14 insulators without moments, half of 62 measured slopes, all under 10 cm⁻¹ per GPa, were met within 0.4."}, "notes": ["A Grüneisen parameter is −d ln ν/d ln V, and a slope is that times the frequency over the bulk modulus, both at zero pressure and 0 K.", "In our tests, two codes' Grüneisen parameters differed by up to 0.15 for lines above 170 cm⁻¹, and mostly by up to 0.4 for those from 90 to 150, and none under 90 was compared.", "The k-points can move a metal's low modes far: in our tests a denser mesh raised one by half in one metal, and made a large imaginary one real in another.", "The remaining notes are on the crystal's structure and ground state.", "r²SCAN can give a metal moments that are too large, or that the real one lacks, and can choose the wrong order."], "caution": "Some of these results are doubtful; see the notes after them.", "values": {"highest_mode_slope_cm-1_per_GPa": 2.5, "highest_mode_gruneisen_parameter": 1.67, "least_gruneisen_parameter_of_modes_from_50_cm-1": 1.67, "modes": [{"frequency_cm-1": 227, "symmetry": "T2g", "allowed_in": "Raman", "gruneisen_parameter": 2.99, "slope_cm-1_per_GPa": 3.6, "kinetic_energy_and_motion": "Co 100%"}, {"frequency_cm-1": 233, "symmetry": "T1u", "allowed_in": "infrared", "gruneisen_parameter": 1.82, "slope_cm-1_per_GPa": 2.2, "kinetic_energy_and_motion": "Ga 63%, Mn 32%"}, {"frequency_cm-1": 276, "symmetry": "T1u", "allowed_in": "infrared", "gruneisen_parameter": 1.67, "slope_cm-1_per_GPa": 2.5, "kinetic_energy_and_motion": "Co 46%, Mn 45%"}], "bulk_modulus_GPa": 188}, "structure": {"cell": {"a": 5.677}, "sites": [["Co", "8c", 0.25, 0.25, 0.25], ["Mn", "4a", 0, 0, 0], ["Ga", "4b", 0.5, 0.5, 0.5]], "relaxed_in": "r²SCAN", "starting_structure": "a calculated one from the Materials Project"}, "ground_state": {"method": "r²SCAN", "program": "dft", "energy_above_hull_meV_per_atom": 0, "magnetic_order": "ferromagnetic"}, "notes_on_the_results": {"notes": ["If it's really a metal, free electrons largely hide the infrared lines.", "A separate calculation of its harmonic spectrum, by frozen waves, found no imaginary mode at its own wavevectors."]}, "run_times": {"this_property": ["r²SCAN relaxation in a fixed cell, 3 runs (4 atoms, 17×17×17 k-mesh, spin-polarised, 1 step): 13 s each on 16 vCPUs, summing to 39 s.", "r²SCAN finite-difference Γ-point phonons with their ground state, 3 runs (4 atoms, 16×16×16 k-mesh, spin-polarised): 58 to 81 s each on 16 vCPUs (AMD EPYC), summing to 3.4 min.", "Together these used 64 vCPU-minutes."]}}